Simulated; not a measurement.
{"formula": "Cu3(AsO4)2", "space_group": "P-1", "property": "Bader charges", "method": {"name": "r²SCAN, with Bader's analysis of the density", "program": "our DFT code", "known_error": "In our tests on over 100 crystals, our DFT code's and VASP's mean charges of an element differed by 0.01 e in the median, and by about 0.3 e at most, in perchlorates, where our DFT code's match a calculation with all the electrons."}, "notes": ["A Bader charge is not an oxidation state: in a salt it's usually smaller, and in an alloy it also counts how the atoms share the space.", "Our own script averages the atoms' charges, and gives any maximum of the density on a bond between two like atoms of a non-metal or metalloid to those atoms.", "The remaining notes are on the crystal's structure and ground state.", "r²SCAN can choose the wrong magnetic order, or give one to a crystal that really has none."], "caution": "The crystal's structure or ground state is in some doubt; see the notes after the results.", "structure": {"cell": {"a": 5.039, "b": 5.499, "c": 6.345, "alpha": 71.34, "beta": 86.72, "gamma": 68.28}, "sites": [["Cu", "1a", 0, 0, 0], ["Cu", "2i", 0.2623, 0.1998, 0.3286], ["As", "2i", 0.3616, 0.346, 0.7824], ["O", "2i", 0.1424, 0.6636, 0.6394], ["O", "2i", 0.2159, 0.2126, 0.0234], ["O", "2i", 0.315, 0.6551, 0.1609], ["O", "2i", 0.3791, 0.1234, 0.6376]], "relaxed_in": "r²SCAN", "starting_structure": "a calculated one from the Materials Project"}, "values": {"mean_charges_e": {"Cu": 1.27, "As": 2.81, "O": -1.18}, "mean_basin_volumes_Å3": {"Cu": 10.7, "As": 7.5, "O": 13.4}}, "ground_state": {"method": "r²SCAN", "program": "our DFT code", "energy_above_hull_meV_per_atom": 0, "magnetic_order": "antiferromagnetic"}, "notes_on_the_results": {"notes": ["The remaining notes are on the crystal's structure and ground state.", "Without a U, the gap in r²SCAN of a compound with moments on an open d shell can be several times too narrow."]}, "run_times": {"this_property": ["Our DFT code, r²SCAN single point with Bader charges (26 atoms, 140 k-points, spin-polarised): 70 s on 16 vCPUs (Intel Xeon)."]}}